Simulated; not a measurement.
{"material": "amorphous Y₀.₉Hf₀.₁O₁.₁₃N₀.₂₈ on GaN", "family": "amorphous insulators on GaN and silicon carbide", "design": {"channel": "GaN", "host": "Y", "guest": "Hf", "share": 0.1, "nitrogen": 0.2}, "what": "one cell of amorphous Y₀.₉Hf₀.₁O₁.₁₃N₀.₂₈", "formula": "Hf4Y37N11O47", "method": "Quenched from the melt with the learned potential PET-MAD, which also gave the vibrations, and relaxed with its cell in r²SCAN (our DFT code). The gap with vibrations is from one snapshot, so its difference from the gap at rest is noisy. A gap is at Γ. It passes over one filled level for every 20 anions, and up to as many empty ones that are spread over fewer than ten atoms. The optical permittivity is from r²SCAN in VASP.", "check_against_measurements": {"summary": "Barriers for holes were compared with 18 photoemission values from three groups, mostly of simple oxides on GaN. A change of insulator within one group's values was 0.63 eV off, against 1.03 eV for predicting no change, but among the metal oxides alone it was hardly better than predicting no change. Barriers for electrons failed the same check (1.6 eV off, no better than no change), and oxynitrides, the interface's own dipole and the other properties are unchecked.", "properties": {"barrier for holes": {"bar": "missed, with an error in a change of 0.63 eV, where 0.5 was allowed and predicting no change gives 1.03", "least_change_taken_as_resolved": "0.65 eV"}}, "failed": {"barrier for electrons": "an error in a change of 1.63 eV, against a bar of 0.50 and 1.60 for predicting no change"}}, "known_limit": "Against 12 measured cases on GaN and SiC, ten of this method's conduction edges were within about 0.8 eV, as often high as low. MgO's was about 3 eV too low, and that of an oxide of Al and Ti 1.5 eV too high. So a change in the barrier for electrons between insulators was no better than predicting none.", "caveats": ["By our own rule, a cell is partly crystallised if its cations' strongest Bragg peak is over half a perfect crystal's. Glassy ones have 0.15 to 0.4 of it, and some lie between.", "The hybrid's gaps of these glasses can miss those of real films by about 2 eV either way. Silica's is 9.9 eV against a measured 8.9 (Afanas'ev and Stesmans, 2000), and MgO's barriers on GaN are 2.3 eV for holes and 0.1 for electrons, against a measured 1.2 and 2.8 (Supardan and colleagues, 2019)."], "quench_ps": 13.8, "partly_crystallised": true, "density_g_cm3": 5.364, "optical_permittivity_zz": 4.335, "gap_ev": {"r2scan": 2.715, "hse06": 3.392, "dielectric_dependent_pbe0": 3.974, "dielectric_dependent_pbe0_with_vibrations": 3.97}, "cations": {"Hf": {"anions_around": 5.5, "median_bond_angstrom": 2.103}, "Y": {"anions_around": 5.784, "median_bond_angstrom": 2.28}}, "largest_force_left_ev_angstrom": 0.05, "structure_from_learned_potential": {"lattice_angstrom": [[11.568, 0.0, 0.0], [0.0, 11.568, 0.0], [0.0, 0.0, 11.568]], "sites_fractional": [["O", 0.2359, 0.7308, 0.1135], ["Y", 0.4319, 0.8377, 0.7164], ["N", 0.314, 0.5066, 0.4103], ["O", 0.7036, 0.4247, 0.7886], ["Y", 0.3049, 0.4188, 0.7556], ["Y", 0.9828, 0.9622, 0.6424], ["N", 0.5996, 0.4019, 0.0574], ["Y", 0.4463, 0.0954, 0.4176], ["O", 0.4264, 0.91, 0.9305], ["O", 0.7418, 0.7215, 0.0051], ["Y", 0.3907, 0.8541, 0.1025], ["O", 0.7639, 0.4239, 0.5484], ["Y", 0.5641, 0.5385, 0.839], ["O", 0.6004, 0.8956, 0.1088], ["O", 0.5697, 0.7131, 0.7759], ["Y", 0.7592, 0.7879, 0.1844], ["Y", 0.5473, 0.8125, 0.4036], ["Y", 0.7208, 0.2916, 0.9273], ["N", 0.3269, 0.5004, 0.1454], ["Y", 0.4268, 0.3561, 0.3738], ["O", 0.9211, 0.4842, 0.8889], ["O", 0.4025, 0.4819, 0.9113], ["Y", 0.6834, 0.3215, 0.2205], ["Hf", 0.9465, 0.5545, 0.2381], ["N", 0.088, 0.05, 0.7887], ["O", 0.7366, 0.1561, 0.5726], ["O", 0.2894, 0.7471, 0.8104], ["O", 0.3299, 0.9959, 0.7385], ["O", 0.6323, 0.6975, 0.5283], ["Y", 0.1445, 0.4639, 0.5098], ["Y", 0.5745, 0.0709, 0.1618], ["O", 0.5329, 0.2115, 0.2827], ["Y", 0.059, 0.3764, 0.9641], ["N", 0.3924, 0.7935, 0.5201], ["N", 0.0802, 0.5703, 0.3422], ["N", 0.481, 0.4679, 0.6786], ["O", 0.972, 0.2043, 0.0058], ["O", 0.8384, 0.1813, 0.82], ["O", 0.0578, 0.7815, 0.8793], ["Y", 0.9893, 0.7191, 0.4633], ["Y", 0.1324, 0.6599, 0.7479], ["Y", 0.0735, 0.8658, 0.1543], ["Hf", 0.2941, 0.599, 0.9955], ["O", 0.8115, 0.188, 0.3193], ["O", 0.2591, 0.0675, 0.506], ["N", 0.6033, 0.9454, 0.7498], ["Y", 0.4578, 0.0889, 0.8552], ["O", 0.0045, 0.5742, 0.5956], ["Y", 0.6057, 0.3264, 0.6413], ["Y", 0.9037, 0.1074, 0.1629], ["O", 0.2187, 0.2827, 0.0756], ["O", 0.0525, 0.3253, 0.3957], ["O", 0.3317, 0.2378, 0.8296], ["O", 0.8508, 0.672, 0.3423], ["O", 0.2195, 0.9529, 0.0594], ["O", 0.9501, 0.701, 0.1326], ["O", 0.9512, 0.9661, 0.0364], ["Y", 0.5289, 0.5612, 0.1541], ["Y", 0.6028, 0.8233, 0.9309], ["O", 0.6058, 0.9907, 0.3959], ["O", 0.831, 0.6757, 0.7592], ["O", 0.8247, 0.4372, 0.3013], ["Hf", 0.7157, 0.0855, 0.73], ["O", 0.8518, 0.8632, 0.5338], ["O", 0.472, 0.2485, 0.5195], ["Y", 0.7924, 0.0214, 0.4252], ["O", 0.1354, 0.811, 0.3427], ["Y", 0.1817, 0.387, 0.23], ["Y", 0.4054, 0.3322, 0.0221], ["O", 0.0266, 0.44, 0.1334], ["Y", 0.4127, 0.5947, 0.5541], ["O", 0.4636, 0.6866, 0.0179], ["O", 0.099, 0.8165, 0.6007], ["O", 0.8439, 0.9453, 0.2578], ["Y", 0.911, 0.6757, 0.9389], ["N", 0.1754, 0.5197, 0.8883], ["Y", 0.2454, 0.6449, 0.291], ["O", 0.4377, 0.1394, 0.0461], ["Y", 0.233, 0.8819, 0.4879], ["O", 0.3953, 0.9889, 0.2505], ["O", 0.0887, 0.0674, 0.2381], ["O", 0.8494, 0.9623, 0.7741], ["O", 0.5782, 0.4512, 0.3202], ["O", 0.1831, 0.3191, 0.6293], ["Y", 0.1218, 0.1527, 0.4044], ["Y", 0.7221, 0.7948, 0.669], ["Y", 0.2265, 0.1484, 0.6939], ["Y", 0.8571, 0.5016, 0.7101], ["O", 0.2812, 0.2332, 0.3118], ["Hf", 0.9511, 0.0687, 0.8937], ["Y", 0.8706, 0.2966, 0.4537], ["O", 0.2497, 0.5635, 0.638], ["N", 0.6039, 0.2012, 0.8032], ["O", 0.9699, 0.0969, 0.505], ["Y", 0.7038, 0.5669, 0.4039], ["Y", 0.2045, 0.9067, 0.8746], ["O", 0.7249, 0.1716, 0.0941], ["Y", 0.2636, 0.1126, 0.1509], ["N", 0.6097, 0.6936, 0.2717]]}, "structure_after_r2scan": {"lattice_angstrom": [[11.491, -0.339, 0.307], [-0.339, 11.628, 0.395], [0.307, 0.395, 11.408]], "sites_fractional": [["O", 0.2196, 0.7389, 0.0898], ["Y", 0.4384, 0.8562, 0.7134], ["N", 0.3126, 0.5001, 0.3952], ["O", 0.6904, 0.4068, 0.7997], ["Y", 0.3137, 0.4334, 0.755], ["Y", 0.0104, 0.9376, 0.6487], ["N", 0.5765, 0.4155, 0.0736], ["Y", 0.5535, 0.0923, 0.4949], ["O", 0.461, 0.9277, 0.9345], ["O", 0.7395, 0.7081, 0.0105], ["Y", 0.3748, 0.8629, 0.0987], ["O", 0.7625, 0.4302, 0.5568], ["Y", 0.5855, 0.5541, 0.8265], ["O", 0.6358, 0.9083, 0.1183], ["O", 0.5705, 0.7437, 0.7868], ["Y", 0.7635, 0.7758, 0.1857], ["Y", 0.542, 0.8247, 0.3854], ["Y", 0.7505, 0.274, 0.9226], ["N", 0.3055, 0.5091, 0.1332], ["Y", 0.4045, 0.3237, 0.4039], ["O", 0.9053, 0.471, 0.8991], ["O", 0.4105, 0.5128, 0.9019], ["Y", 0.6598, 0.3314, 0.2194], ["Hf", 0.9402, 0.5517, 0.2351], ["N", 0.0975, 0.0551, 0.7831], ["O", 0.7038, 0.1938, 0.5482], ["O", 0.2888, 0.76, 0.8276], ["O", 0.3408, 0.0089, 0.7561], ["O", 0.6253, 0.7008, 0.5216], ["Y", 0.1462, 0.4613, 0.5165], ["Y", 0.5681, 0.0649, 0.1874], ["O", 0.5335, 0.1991, 0.3199], ["Y", 0.0551, 0.3818, 0.9695], ["N", 0.3949, 0.8068, 0.5274], ["N", 0.073, 0.5599, 0.3374], ["N", 0.4961, 0.4844, 0.6637], ["O", 0.9407, 0.2132, 0.9867], ["O", 0.8641, 0.2076, 0.7732], ["O", 0.0352, 0.79, 0.8265], ["Y", 0.9985, 0.7104, 0.4589], ["Y", 0.1472, 0.6703, 0.7277], ["Y", 0.0596, 0.8727, 0.1626], ["Hf", 0.2904, 0.616, 0.9777], ["O", 0.8783, 0.1607, 0.3292], ["O", 0.1814, 0.0467, 0.5292], ["N", 0.6311, 0.9617, 0.6276], ["Y", 0.4529, 0.1087, 0.8798], ["O", 0.0124, 0.5716, 0.6067], ["Y", 0.5989, 0.329, 0.6581], ["Y", 0.8989, 0.1008, 0.1526], ["O", 0.2015, 0.2847, 0.0777], ["O", 0.0425, 0.3235, 0.4262], ["O", 0.3598, 0.266, 0.8435], ["O", 0.85, 0.6614, 0.3429], ["O", 0.2229, 0.9686, 0.0561], ["O", 0.9489, 0.6961, 0.1189], ["O", 0.9675, 0.9763, 0.02], ["Y", 0.5042, 0.5606, 0.1748], ["Y", 0.6096, 0.8227, 0.9543], ["O", 0.6416, 0.9905, 0.3587], ["O", 0.79, 0.6436, 0.7635], ["O", 0.8078, 0.4301, 0.302], ["Hf", 0.7405, 0.0893, 0.6995], ["O", 0.8795, 0.8378, 0.5358], ["O", 0.4392, 0.2191, 0.5672], ["Y", 0.8189, 0.9865, 0.4222], ["O", 0.1417, 0.8019, 0.3277], ["Y", 0.1696, 0.3879, 0.2381], ["Y", 0.3957, 0.3524, 0.0206], ["O", 0.0125, 0.4297, 0.1414], ["Y", 0.4223, 0.6028, 0.5287], ["O", 0.4613, 0.7066, 0.0416], ["O", 0.1194, 0.8054, 0.5749], ["O", 0.8782, 0.9171, 0.2542], ["Y", 0.9012, 0.665, 0.9273], ["N", 0.1731, 0.5288, 0.8805], ["Y", 0.2376, 0.6427, 0.2715], ["O", 0.433, 0.1491, 0.0719], ["Y", 0.2527, 0.8961, 0.4471], ["O", 0.3991, 0.9322, 0.2748], ["O", 0.0823, 0.0554, 0.242], ["O", 0.8436, 0.9688, 0.7823], ["O", 0.5595, 0.4374, 0.3441], ["O", 0.2042, 0.3273, 0.6387], ["Y", 0.0744, 0.1448, 0.4086], ["Y", 0.7187, 0.7872, 0.6511], ["Y", 0.2499, 0.1524, 0.672], ["Y", 0.8578, 0.4863, 0.7121], ["O", 0.2539, 0.2322, 0.3177], ["Hf", 0.9511, 0.0799, 0.8709], ["Y", 0.8524, 0.3028, 0.4475], ["O", 0.2609, 0.57, 0.6269], ["N", 0.6295, 0.165, 0.8095], ["O", 0.9289, 0.0779, 0.5449], ["Y", 0.6904, 0.5622, 0.4137], ["Y", 0.1873, 0.9117, 0.8793], ["O", 0.7209, 0.1808, 0.1144], ["Y", 0.2509, 0.1242, 0.1582], ["N", 0.6025, 0.6852, 0.2805]]}, "run_times": ["r²SCAN and HSE06 on the channel's crystal in our DFT code (4 atoms): 11 s on 16 vCPUs (Intel Xeon).", "melt, quench and vibrations of the glass with PET-MAD, 6 runs (99 atoms): 1,020 to 1,263 s each on 4 vCPUs (Intel Xeon).", "r²SCAN relaxation of the glass in our DFT code, 6 runs (99 atoms): 107 to 675 s each on 16 vCPUs (AMD EPYC, Intel Xeon).", "levels of the glass in our DFT code, once with HSE06 and twice with dielectric-dependent PBE0, 6 runs (99 atoms): 338 to 445 s each on 16 vCPUs (AMD EPYC, Intel Xeon).", "melt and quench of the insulator on the channel with PET-MAD, 10 runs (282 atoms): 803 to 6,969 s each on 16 vCPUs (AMD EPYC, Intel Xeon).", "r²SCAN relaxation of the stack in our DFT code, 10 runs (372 atoms): 495 to 2,104 s each on 16 vCPUs (AMD EPYC, Intel Xeon)."]}